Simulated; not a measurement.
{"formula": "AgCuS", "space_group": "Cmcm", "property": "band gap", "method": {"name": "HSE06, without phonons or spin–orbit coupling, but for the values that name the coupling", "program": "dft", "known_error": "In our tests on 80 compounds of Cu or Ag, HSE06 missed the measured gap by 0.35 eV on average, and was usually too narrow."}, "structure": {"cell": {"a": 3.93, "b": 6.767, "c": 8.273}, "sites": [["Ag", "4a", 0, 0, 0], ["Cu", "4c", 0, 0.4708, 0.25], ["S", "4c", 0, 0.8072, 0.25]], "relaxed_in": "r²SCAN", "starting_structure": "a measured one from the Crystallography Open Database"}, "values": {"band_gap_eV": 1.03, "gap_type": "direct", "valence_top_at": "Γ", "conduction_bottom_at": "Γ", "least_direct_gap_eV": 1.03, "band_gap_with_spin_orbit_eV": 1.03}, "measured": ["Measured on AgCuS (room-temperature orthorhombic (beta), Cmc21): band gap 0.9 eV (optical diffuse reflectance).", "Measured on AgCuS (room-temperature orthorhombic (beta), Cmc21): band gap 1.25 eV (powder, 300 K, diffuse reflectance)."], "ground_state": {"method": "r²SCAN", "program": "dft", "energy_above_hull_meV_per_atom": 17, "band_gap_eV": 0.4, "magnetic_order": "none"}, "notes_on_the_results": {"notes": ["Spin–orbit coupling doesn't change the gap in r²SCAN on this structure, and so is taken not to change HSE06's.", "The remaining notes are on the crystal's structure and ground state.", "The crystal's relaxation began in space group Cmc2_1 with 6 atoms in the primitive cell, and ended within 0.03 Å of the higher symmetry of space group Cmcm."]}, "run_times": {"this_property": ["HSE06 single point with band energies (6 atoms, 144 k-points, bands at 5 k-points): 24 s on 16 vCPUs (AMD EPYC).", "r²SCAN+SOC single point with band energies (6 atoms, 144 k-points, with a search for the band edges over many further k-points): 11 s on 16 vCPUs (AMD EPYC).", "Together these used 9.3 vCPU-minutes.", "Of these, the runs added for a study of the band edges with spin–orbit coupling (methods run: r²SCAN+SOC) used 2.9 vCPU-minutes.", "A calculation may also rest on runs that weren't added for it."]}}